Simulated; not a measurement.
{"formula": "YVRh2Bi2", "space_group": "Pmn2_1", "property": "relaxed structure and formation energy", "method": {"name": "r²SCAN", "program": "dft", "known_error": "On compounds other than oxides and halides in our tests, it missed measured formation enthalpies by 0.06 eV per atom and volumes by 1.6% on average. Its competing phases and elements may have used any of our builds. Put on one zero, their energies agreed within 0.13 meV per atom in nine of ten, but about one magnetic run in fifty ended in another state."}, "notes": ["A learned potential took the relaxation's first steps, and DFT finished it. No distortion of lower symmetry was looked for, except any that an order of spins or orbitals brings, so the crystal may be unstable against one.", "The values with spin–orbit coupling rest on a further run, with no atom moved. All the others leave it out. In our tests on four compounds of Pb, formation energies lay 0.12 eV per atom below measured enthalpies on average without the coupling, and 0.03 below with it.", "The hull is built from a list of measured and predicted phases of these elements, in the same method. Most of those were relaxed by a learned potential and then loosely by DFT, which in a few left the potential's cell as it was.", "In our tests the cohesive energies of 22 transition metals missed by 0.4 eV per atom on average, and a compound carries its elements' errors in proportion.", "Without spin–orbit coupling, which lowers free atoms of Tl, Pb, Bi and Po, the cohesive energy is too high.", "A label such as Rh1 counts that element's sites, in the structure's order.", "Our list of phases has no other structure of this formula, so none was compared.", "Without spin–orbit coupling, the gap in r²SCAN of a compound of Pb, Bi or Po can be far wider than the real one, as it is in PbTe and Bi₂Te₃."], "caution": "Some of these results are doubtful; see the notes after them.", "structure": {"cell": {"a": 4.567, "b": 8.941, "c": 6.383}, "sites": [["Y", "2a", 0, 0.1263, 0], ["V", "2a", 0, 0.6172, 0.0364], ["Rh", "2a", 0, 0.3959, 0.2878], ["Rh", "2a", 0, 0.8378, 0.2334], ["Bi", "2a", 0, 0.1282, 0.496], ["Bi", "2a", 0, 0.6235, 0.5517]], "relaxed_in": "r²SCAN", "before_relaxation": {"source": "a calculated one from the Open Quantum Materials Database", "space_group": "Pmn2_1", "cell": {"a": 4.594, "b": 8.966, "c": 6.414}, "sites": [["Y", "2a", 0, 0.127, 0], ["V", "2a", 0, 0.6181, 0.0354], ["Rh", "2a", 0, 0.3956, 0.2867], ["Rh", "2a", 0, 0.8393, 0.2331], ["Bi", "2a", 0, 0.1272, 0.495], ["Bi", "2a", 0, 0.6234, 0.5522]]}}, "values": {"formation_energy_eV_per_atom": -0.525, "energy_above_hull_meV_per_atom": 87, "cohesive_energy_eV_per_atom": 4.56, "band_gap_eV": 0.45, "gap_is_direct": false, "least_direct_gap_eV": 0.66, "density_g_per_cm3": 9.73, "volume_Å3_per_atom": 21.72, "magnetic_order": "none", "formation_energy_with_spin_orbit_eV_per_atom": -0.48, "band_gap_with_spin_orbit_eV": 0.4, "least_direct_gap_with_spin_orbit_eV": 0.62, "dimensions_of_bonding": 3, "is_polar": true, "nearest_neighbours_Å": {"V–Rh": 2.34, "Rh–Bi": 2.64, "Y–Rh": 2.87}, "neighbours": {"Y": "4 Rh (2 at 2.87, 1 at 2.98 and 1 at 3.03 Å) and 6 Bi (1 at 3.17, 2 at 3.21 and 3 at 3.22 Å)", "V": "4 Rh (1 at 2.34, 1 at 2.55 and 2 at 2.78 Å) and 6 Bi at 3.09 to 3.29 Å", "Rh1": "3 V (1 at 2.55 and 2 at 2.78 Å), 4 Bi (1 at 2.64 and 3 at 2.74 Å) and 1 Y at 3.03 Å", "Rh2": "1 V at 2.34 Å, 4 Bi (2 at 2.76, 1 at 2.79 and 1 at 3.09 Å) and 3 Y (2 at 2.87 and 1 at 2.98 Å)", "Bi1": "4 Rh (1 at 2.74, 2 at 2.76 and 1 at 3.09 Å), 4 Y (1 at 3.17 and 3 at 3.22 Å) and 2 V at 3.23 Å", "Bi2": "4 Rh (1 at 2.64, 2 at 2.74 and 1 at 2.79 Å), 4 V (1 at 3.09, 2 at 3.14 and 1 at 3.29 Å) and 2 Y at 3.21 Å"}, "shortest_distances_of_other_pairs_Å": {"Rh–Rh": 3.97}, "lowest_mixture_of_other_formulas": [{"formula": "YBi", "space_group": "Fm-3m", "share_of_atoms": 0.333, "formation_energy_eV_per_atom": -1.128, "structure_is_from": "the Materials Project"}, {"formula": "RhBi2", "space_group": "P2_1/c", "share_of_atoms": 0.25, "formation_energy_eV_per_atom": -0.22, "structure_is_from": "the Materials Project"}, {"formula": "VRh", "space_group": "Cmmm", "share_of_atoms": 0.25, "formation_energy_eV_per_atom": -0.442, "structure_is_from": "the Materials Project"}, {"formula": "VRh3", "space_group": "P6_3/mmc", "share_of_atoms": 0.167, "formation_energy_eV_per_atom": -0.424, "structure_is_from": "the Materials Project"}], "energy_above_that_mixture_meV_per_atom": 87}, "notes_on_the_results": {"notes": ["With a gap as narrow as this crystal's, r²SCAN can put the wrong valley lowest, as it does in Ge.", "The formation energy is relative to hcp Y (ferromagnetic in r²SCAN, unlike the real metal; the moments lower that metal by about 40 meV per Y atom), bcc V, fcc Rh and rhombohedral Bi.", "The VRh₃ in the mixture lies 9 meV per atom below a measured form, which is in space group Pm-3m (COD 1523066).", "No moments survive from a start with parallel spins.", "The band gap is indirect, from Γ to a point near k = (0.45, 0, 0). The least direct gap lies at Γ. Here k is in the reciprocal axes of the conventional cell.", "Spin–orbit coupling changes the gap by at most a third, and on average narrows the direct gaps by under a third of the least one, so the bands are taken not to be inverted by it."]}, "run_times": {"relaxation_and_ground_state": ["The learned potential PET-OMat, first guess at the structure, which DFT may not use (12 atoms): 9 s on 4 vCPUs (AMD EPYC).", "r²SCAN single point, 4 runs (12 atoms): from 13 s (48 k-points) to 30 s (192 k-points) on 4 vCPUs (AMD EPYC), summing to 94 s.", "r²SCAN relaxation (12 atoms, 80 k-points, 6 steps): 12 s on 16 vCPUs (AMD EPYC).", "r²SCAN single point with band energies (12 atoms, 96 k-points, bands at 114 k-points): 20 s on 16 vCPUs (AMD EPYC).", "r²SCAN single point with band energies, 2 runs (12 atoms, 96 k-points): 19 s (bands at 6 k-points) and 26 s (bands at 20 k-points) on 4 vCPUs (AMD EPYC).", "r²SCAN+SOC single point with band energies, 2 runs (12 atoms, 48 k-points): 20 s (with a search for the band edges over many further k-points) and 24 s (bands at 15 k-points) on 16 vCPUs (AMD EPYC).", "Together these used 30 vCPU-minutes."]}}